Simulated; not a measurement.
{"formula": "Sn3F8", "space_group": "P2_1/c", "property": "infrared spectrum", "method": {"name": "r²SCAN+rVV10, from the harmonic vibrations at Γ and the Born charges, with the response to a field in r²SCAN", "program": "dft", "known_error": "In our tests of r²SCAN on 200 measured infrared and Raman lines of 41 crystals, half of the frequencies were within 1.6% and nine in ten within 7%, soft ones worst, but no intensity was compared with a measurement."}, "notes": ["By symmetry, the optical modes are 15Ag + 15Bg, seen in Raman spectra alone; and 17Au + 16Bu, seen in infrared spectra alone.", "The lines are at their harmonic, transverse frequencies. Stability away from Γ wasn't calculated. Intensities are areas, averaged over directions and for a mole of the formula as it's written. A relative one has the largest as 100, and is null where symmetry forbids the line. Brackets give the direction of the field that is absorbed. Only the main shares of the kinetic energy are given. A line with no motion named may still stretch bonds.", "The values leave out spin–orbit coupling.", "The remaining notes are on the crystal's structure and ground state.", "The gap of a halide in r²SCAN+rVV10 is typically 25 to 35% too narrow, by our tests."], "caution": "Some of these results are doubtful; see the notes after them.", "values": {"infrared_active_lines": 33, "strongest_line_cm-1": 360, "its_intensity_km_per_mol": 421, "total_intensity_km_per_mol": 3673, "highest_polar_longitudinal_frequency_cm-1": 605, "lines": [{"frequency_cm-1": 43, "symmetry": "Au (∥ b)", "relative_intensity": 0, "raman_active": false, "kinetic_energy": "Sn 70%, F 30%"}, {"frequency_cm-1": 47, "symmetry": "Ag", "relative_intensity": null, "raman_active": true, "kinetic_energy": "Sn 85%"}, {"frequency_cm-1": 55, "symmetry": "Bu (⊥ b)", "relative_intensity": 8, "raman_active": false, "kinetic_energy": "F 52%, Sn 48%"}, {"frequency_cm-1": 56, "symmetry": "Bg", "relative_intensity": null, "raman_active": true, "kinetic_energy": "Sn 72%, F 28%"}, {"frequency_cm-1": 71, "symmetry": "Bg", "relative_intensity": null, "raman_active": true, "kinetic_energy": "F 88%"}, {"frequency_cm-1": 83, "symmetry": "Au (∥ b)", "relative_intensity": 25, "raman_active": false, "kinetic_energy": "Sn 66%, F 34%"}, {"frequency_cm-1": 87, "symmetry": "Bu (⊥ b)", "relative_intensity": 76, "raman_active": false, "kinetic_energy": "Sn 60%, F 40%"}, {"frequency_cm-1": 92, "symmetry": "Ag", "relative_intensity": null, "raman_active": true, "kinetic_energy": "F 68%, Sn 32%"}, {"frequency_cm-1": 94, "symmetry": "Au (∥ b)", "relative_intensity": 11, "raman_active": false, "kinetic_energy": "Sn 56%, F 44%"}, {"frequency_cm-1": 96, "symmetry": "Bg", "relative_intensity": null, "raman_active": true, "kinetic_energy": "Sn 66%, F 34%"}, {"frequency_cm-1": 97, "symmetry": "Ag", "relative_intensity": null, "raman_active": true, "kinetic_energy": "Sn 62%, F 38%"}, {"frequency_cm-1": 97, "symmetry": "Au (∥ b)", "relative_intensity": 5, "raman_active": false, "kinetic_energy": "Sn 64%, F 36%"}, {"frequency_cm-1": 101, "symmetry": "Bu (⊥ b)", "relative_intensity": 16, "raman_active": false, "kinetic_energy": "Sn 63%, F 37%"}, {"frequency_cm-1": 108, "symmetry": "Ag", "relative_intensity": null, "raman_active": true, "kinetic_energy": "F 65%, Sn 35%"}, {"frequency_cm-1": 120, "symmetry": "Bg", "relative_intensity": null, "raman_active": true, "kinetic_energy": "Sn 79%, F 21%"}, {"frequency_cm-1": 123, "symmetry": "Au (∥ b)", "relative_intensity": 1, "raman_active": false, "kinetic_energy": "F 59%, Sn 41%"}, {"frequency_cm-1": 123, "symmetry": "Bu (⊥ b)", "relative_intensity": 20, "raman_active": false, "kinetic_energy": "Sn 70%, F 30%"}, {"frequency_cm-1": 127, "symmetry": "Bg", "relative_intensity": null, "raman_active": true, "kinetic_energy": "F 91%"}, {"frequency_cm-1": 135, "symmetry": "Ag", "relative_intensity": null, "raman_active": true, "kinetic_energy": "F 97%"}, {"frequency_cm-1": 142, "symmetry": "Bu (⊥ b)", "relative_intensity": 0, "raman_active": false, "kinetic_energy": "F 82%, Sn 18%"}, {"frequency_cm-1": 146, "symmetry": "Ag", "relative_intensity": null, "raman_active": true, "kinetic_energy": "F 83%, Sn 17%"}, {"frequency_cm-1": 147, "symmetry": "Au (∥ b)", "relative_intensity": 9, "raman_active": false, "kinetic_energy": "F 78%, Sn 22%"}, {"frequency_cm-1": 156, "symmetry": "Bu (⊥ b)", "relative_intensity": 25, "raman_active": false, "kinetic_energy": "F 77%, Sn 23%"}, {"frequency_cm-1": 160, "symmetry": "Bg", "relative_intensity": null, "raman_active": true, "kinetic_energy": "F 88%"}, {"frequency_cm-1": 161, "symmetry": "Au (∥ b)", "relative_intensity": 0, "raman_active": false, "kinetic_energy": "F 97%"}, {"frequency_cm-1": 166, "symmetry": "Ag", "relative_intensity": null, "raman_active": true, "kinetic_energy": "F 95%"}, {"frequency_cm-1": 175, "symmetry": "Bu (⊥ b)", "relative_intensity": 0, "raman_active": false, "kinetic_energy": "F 90%"}, {"frequency_cm-1": 180, "symmetry": "Au (∥ b)", "relative_intensity": 1, "raman_active": false, "kinetic_energy": "F 95%"}, {"frequency_cm-1": 201, "symmetry": "Au (∥ b)", "relative_intensity": 9, "raman_active": false, "kinetic_energy": "F 79%, Sn 21%"}, {"frequency_cm-1": 203, "symmetry": "Bu (⊥ b)", "relative_intensity": 13, "raman_active": false, "kinetic_energy": "F 87%"}, {"frequency_cm-1": 206, "symmetry": "Bg", "relative_intensity": null, "raman_active": true, "kinetic_energy": "F 81%, Sn 19%"}, {"frequency_cm-1": 215, "symmetry": "Bg", "relative_intensity": null, "raman_active": true, "kinetic_energy": "F 89%"}, {"frequency_cm-1": 216, "symmetry": "Ag", "relative_intensity": null, "raman_active": true, "kinetic_energy": "F 59%, Sn 41%"}, {"frequency_cm-1": 219, "symmetry": "Au (∥ b)", "relative_intensity": 39, "raman_active": false, "kinetic_energy": "F 70%, Sn 30%"}, {"frequency_cm-1": 220, "symmetry": "Ag", "relative_intensity": null, "raman_active": true, "kinetic_energy": "F 90%"}, {"frequency_cm-1": 229, "symmetry": "Bu (⊥ b)", "relative_intensity": 67, "raman_active": false, "kinetic_energy": "F 72%, Sn 28%"}, {"frequency_cm-1": 235, "symmetry": "Au (∥ b)", "relative_intensity": 0, "raman_active": false, "kinetic_energy": "F 72%, Sn 28%"}, {"frequency_cm-1": 249, "symmetry": "Au (∥ b)", "relative_intensity": 10, "raman_active": false, "kinetic_energy": "F 55%, Sn 45%"}, {"frequency_cm-1": 251, "symmetry": "Bu (⊥ b)", "relative_intensity": 7, "raman_active": false, "kinetic_energy": "F 62%, Sn 38%"}, {"frequency_cm-1": 252, "symmetry": "Ag", "relative_intensity": null, "raman_active": true, "kinetic_energy": "F 97%"}, {"frequency_cm-1": 262, "symmetry": "Bu (⊥ b)", "relative_intensity": 15, "raman_active": false, "kinetic_energy": "F 85%"}, {"frequency_cm-1": 268, "symmetry": "Bg", "relative_intensity": null, "raman_active": true, "kinetic_energy": "F 99%"}, {"frequency_cm-1": 271, "symmetry": "Bg", "relative_intensity": null, "raman_active": true, "kinetic_energy": "F 93%"}, {"frequency_cm-1": 275, "symmetry": "Bu (⊥ b)", "relative_intensity": 5, "raman_active": false, "kinetic_energy": "F 92%"}, {"frequency_cm-1": 286, "symmetry": "Au (∥ b)", "relative_intensity": 0, "raman_active": false, "kinetic_energy": "F 88%"}, {"frequency_cm-1": 288, "symmetry": "Bg", "relative_intensity": null, "raman_active": true, "kinetic_energy": "F 97%"}, {"frequency_cm-1": 289, "symmetry": "Ag", "relative_intensity": null, "raman_active": true, "kinetic_energy": "F 98%"}, {"frequency_cm-1": 358, "symmetry": "Ag", "relative_intensity": null, "raman_active": true, "kinetic_energy": "F 95%", "motion": "stretches Sn–F"}, {"frequency_cm-1": 360, "symmetry": "Au (∥ b)", "relative_intensity": 100, "raman_active": false, "kinetic_energy": "F 94%", "motion": "stretches Sn–F"}, {"frequency_cm-1": 424, "symmetry": "Bg", "relative_intensity": null, "raman_active": true, "kinetic_energy": "F 96%", "motion": "stretches Sn–F"}, {"frequency_cm-1": 425, "symmetry": "Ag", "relative_intensity": null, "raman_active": true, "kinetic_energy": "F 100%", "motion": "stretches Sn–F"}, {"frequency_cm-1": 427, "symmetry": "Bu (⊥ b)", "relative_intensity": 90, "raman_active": false, "kinetic_energy": "F 92%", "motion": "stretches Sn–F"}, {"frequency_cm-1": 444, "symmetry": "Bg", "relative_intensity": null, "raman_active": true, "kinetic_energy": "F 99%", "motion": "stretches Sn–F"}, {"frequency_cm-1": 445, "symmetry": "Ag", "relative_intensity": null, "raman_active": true, "kinetic_energy": "F 100%", "motion": "stretches Sn–F"}, {"frequency_cm-1": 501, "symmetry": "Au (∥ b)", "relative_intensity": 46, "raman_active": false, "kinetic_energy": "F 82%, Sn 18%", "motion": "stretches Sn–F"}, {"frequency_cm-1": 501, "symmetry": "Bg", "relative_intensity": null, "raman_active": true, "kinetic_energy": "F 95%", "motion": "stretches Sn–F"}, {"frequency_cm-1": 515, "symmetry": "Bu (⊥ b)", "relative_intensity": 56, "raman_active": false, "kinetic_energy": "F 83%, Sn 17%", "motion": "stretches Sn–F"}, {"frequency_cm-1": 526, "symmetry": "Bu (⊥ b)", "relative_intensity": 82, "raman_active": false, "kinetic_energy": "F 80%, Sn 20%", "motion": "stretches Sn–F"}, {"frequency_cm-1": 539, "symmetry": "Au (∥ b)", "relative_intensity": 42, "raman_active": false, "kinetic_energy": "F 79%, Sn 21%", "motion": "stretches Sn–F"}, {"frequency_cm-1": 550, "symmetry": "Bu (⊥ b)", "relative_intensity": 93, "raman_active": false, "kinetic_energy": "F 81%, Sn 19%", "motion": "stretches Sn–F"}, {"frequency_cm-1": 564, "symmetry": "Bg", "relative_intensity": null, "raman_active": true, "kinetic_energy": "F 99%", "motion": "stretches Sn–F"}, {"frequency_cm-1": 568, "symmetry": "Ag", "relative_intensity": null, "raman_active": true, "kinetic_energy": "F 100%", "motion": "stretches Sn–F"}, {"frequency_cm-1": 581, "symmetry": "Au (∥ b)", "relative_intensity": 0, "raman_active": false, "kinetic_energy": "F 78%, Sn 22%", "motion": "stretches Sn–F"}]}, "structure": {"cell": {"a": 5.044, "b": 5.278, "c": 13.371, "beta": 112.07}, "sites": [["Sn", "2a", 0, 0, 0], ["Sn", "4e", 0.3165, 0.0501, 0.3326], ["F", "4e", 0.086, 0.1115, 0.753], ["F", "4e", 0.1114, 0.1813, 0.4458], ["F", "4e", 0.2696, 0.6917, 0.4551], ["F", "4e", 0.3052, 0.0408, 0.1441]], "relaxed_in": "r²SCAN+rVV10", "starting_structure": "a calculated one from the Materials Project"}, "ground_state": {"method": "r²SCAN+rVV10", "program": "dft", "energy_above_hull_meV_per_atom": 0, "magnetic_order": "none"}, "notes_on_the_results": {"notes": ["The second strongest line, at 550 cm⁻¹, is 93% as strong as the strongest, so a small error could make them change places.", "The Born charges, as means over directions and each element's atoms, are 3.47 for Sn and −1.30 for F."]}, "run_times": {"this_property": ["r²SCAN+rVV10 finite-difference Γ-point phonons with their ground state (22 atoms, 32 k-points): 2.3 min on 16 vCPUs (AMD EPYC).", "r²SCAN DFPT permittivity and Born charges with their ground state (22 atoms, 32 k-points, further k-points of its own for the field's response): 28 s on 16 vCPUs (AMD EPYC).", "Together these used 44 vCPU-minutes."]}}